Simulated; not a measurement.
{"series": "Responses to fields and strains: HfO2 with 2n Al on cation sites and n anion vacancies, in a cell of 32 formula units, as a (001) film at -2% strain", "what_changes": "the number n", "about": "These values are gathered from the members' own records, and the series may have further members that aren't given here. A pair of members is compared in the methods that have both. The methods disagree on it if two put it in opposite orders, each by more than any stated margin, and it's otherwise too close to tell if one is within that margin. Signs are counted likewise. A percentage is null where the mean size is within the margin. Agreement between methods doesn't show that they're right.", "quantities": [{"quantity": "the polar phase's static permittivity normal to the film", "methods_and_checks": ["DFT, for one domain at 0 K, from structures that the learned potential PET-MAD proposed. Each functional has its own relaxations. Against measurements, the static permittivity of stress-free cells in r²SCAN+rVV10 had errors of −31 to +145% (8 values) in HfO2 and its alloys and −11 to +27% (6 values) in ZrO2 and its alloys."], "members": [{"member": "n = 0 (Hf32O64)", "r²SCAN+rVV10": 20.4, "r²SCAN": 20.9, "PBEsol": 21.3, "LDA": 20.2}, {"member": "n = 1 (Hf30Al2O63)", "r²SCAN+rVV10": 25.0, "r²SCAN": 26.0, "PBEsol": 25.9, "LDA": 25.2}, {"member": "n = 2 (Hf28Al4O62)", "note": "Its own record lists a doubt. Of two searches for the stress-free polar phase, before any neutral vacancy was added, the less distorted cell was kept, which lay 17% of the way to another phase or variant. The other, at 26%, was 27 meV per formula unit lower in r²SCAN+rVV10.", "r²SCAN+rVV10": 24.7, "r²SCAN": 26.0, "PBEsol": 26.1, "LDA": 25.8}], "agreement": {"margin": 0.2, "all methods": {"on_each_member's_sign": {"agree": 3, "disagree": 0}, "on_each_pair's_order": {"agree": 2, "disagree": 1}}, "r²SCAN against r²SCAN+rVV10": {"on_each_member's_sign": {"agree": 3, "disagree": 0}, "on_each_pair's_order": {"agree": 2, "disagree": 0, "too_close_to_tell": 1}, "mean_difference": 0.933, "mean_absolute_difference_as_percent_of_the_mean_size": 4.0, "mean_absolute_difference_in_changes_between_members_as_percent_of_their_mean_size": 17.4}, "PBEsol against r²SCAN+rVV10": {"on_each_member's_sign": {"agree": 3, "disagree": 0}, "on_each_pair's_order": {"agree": 2, "disagree": 0, "too_close_to_tell": 1}, "mean_difference": 1.07, "mean_absolute_difference_as_percent_of_the_mean_size": 4.6, "mean_absolute_difference_in_changes_between_members_as_percent_of_their_mean_size": 10.9}, "LDA against r²SCAN+rVV10": {"on_each_member's_sign": {"agree": 3, "disagree": 0}, "on_each_pair's_order": {"agree": 2, "disagree": 1}, "mean_difference": 0.367, "mean_absolute_difference_as_percent_of_the_mean_size": 2.1, "mean_absolute_difference_in_changes_between_members_as_percent_of_their_mean_size": 28.3}}}, {"quantity": "the polar phase's e33, in C/m²", "methods_and_checks": ["DFT, for one domain at 0 K, from structures that the learned potential PET-MAD proposed. Each functional has its own relaxations. Signs are for an axis along the polarisation, as counted from the fluorite structure. This quantity wasn't checked against measurements in HfO2 or ZrO2."], "members": [{"member": "n = 0 (Hf32O64)", "r²SCAN+rVV10": -0.82, "r²SCAN": -0.65, "PBEsol": -0.75, "LDA": -0.92}, {"member": "n = 1 (Hf30Al2O63)", "r²SCAN+rVV10": -0.5, "r²SCAN": -0.58, "PBEsol": -0.4, "LDA": -0.41}, {"member": "n = 2 (Hf28Al4O62)", "note": "Its own record lists a doubt. Of two searches for the stress-free polar phase, before any neutral vacancy was added, the less distorted cell was kept, which lay 17% of the way to another phase or variant. The other, at 26%, was 27 meV per formula unit lower in r²SCAN+rVV10.", "r²SCAN": -1.62, "PBEsol": -1.71, "LDA": -1.94}]}, {"quantity": "the polar phase's d33 with its plane clamped, in pm/V", "methods_and_checks": ["DFT, for one domain at 0 K, from structures that the learned potential PET-MAD proposed. Each functional has its own relaxations. Signs are for an axis along the polarisation, as counted from the fluorite structure. This quantity wasn't checked against measurements in HfO2 or ZrO2."], "members": [{"member": "n = 0 (Hf32O64)", "r²SCAN+rVV10": -1.87, "r²SCAN": -1.47, "PBEsol": -1.77, "LDA": -2.09}, {"member": "n = 1 (Hf30Al2O63)", "r²SCAN+rVV10": -1.14, "r²SCAN": -1.49, "PBEsol": -0.95, "LDA": -0.93}, {"member": "n = 2 (Hf28Al4O62)", "note": "Its own record lists a doubt. Of two searches for the stress-free polar phase, before any neutral vacancy was added, the less distorted cell was kept, which lay 17% of the way to another phase or variant. The other, at 26%, was 27 meV per formula unit lower in r²SCAN+rVV10.", "r²SCAN": -4.21, "PBEsol": -4.69, "LDA": -5.04}]}, {"quantity": "the tetragonal phase's static permittivity normal to the film, with its fourfold axis along the film's normal", "methods_and_checks": ["DFT, for one domain at 0 K, from structures that the learned potential PET-MAD proposed. Each functional has its own relaxations. Against measurements, the static permittivity of stress-free cells in r²SCAN+rVV10 had errors of −31 to +145% (8 values) in HfO2 and its alloys and −11 to +27% (6 values) in ZrO2 and its alloys."], "members": [{"member": "n = 0 (Hf32O64)", "r²SCAN+rVV10": 16.5, "r²SCAN": 16.4, "PBEsol": 17.6, "LDA": 17.8}, {"member": "n = 1 (Hf30Al2O63)", "note": "In every method the tetragonal cell has distorted with the cell's own period, and only 38 to 46% of the Hf and Zr that could have eight bonds keep them. That can halve its permittivity.", "r²SCAN+rVV10": 19.9, "r²SCAN": 20.1, "PBEsol": 21.2, "LDA": 21.3}, {"member": "n = 2 (Hf28Al4O62)", "note": "In every method the tetragonal cell has distorted with the cell's own period, and only 33 to 43% of the Hf and Zr that could have eight bonds keep them. That can halve its permittivity.", "r²SCAN+rVV10": 18.0, "r²SCAN": 18.0, "PBEsol": 20.0, "LDA": 18.6}], "agreement": {"margin": 0.2, "all methods": {"on_each_member's_sign": {"agree": 3, "disagree": 0}, "on_each_pair's_order": {"agree": 3, "disagree": 0}}, "r²SCAN against r²SCAN+rVV10": {"on_each_member's_sign": {"agree": 3, "disagree": 0}, "on_each_pair's_order": {"agree": 3, "disagree": 0}, "mean_difference": 0.0333, "mean_absolute_difference_as_percent_of_the_mean_size": 0.6, "mean_absolute_difference_in_changes_between_members_as_percent_of_their_mean_size": 8.8}, "PBEsol against r²SCAN+rVV10": {"on_each_member's_sign": {"agree": 3, "disagree": 0}, "on_each_pair's_order": {"agree": 3, "disagree": 0}, "mean_difference": 1.47, "mean_absolute_difference_as_percent_of_the_mean_size": 8.1, "mean_absolute_difference_in_changes_between_members_as_percent_of_their_mean_size": 26.5}, "LDA against r²SCAN+rVV10": {"on_each_member's_sign": {"agree": 3, "disagree": 0}, "on_each_pair's_order": {"agree": 3, "disagree": 0}, "mean_difference": 1.1, "mean_absolute_difference_as_percent_of_the_mean_size": 6.1, "mean_absolute_difference_in_changes_between_members_as_percent_of_their_mean_size": 23.5}}}, {"quantity": "the monoclinic phase's static permittivity normal to the film, with its long axis (when stress-free) along the film's normal and its twofold axis in the film's plane", "methods_and_checks": ["DFT, for one domain at 0 K, from structures that the learned potential PET-MAD proposed. Each functional has its own relaxations. Against measurements, the static permittivity of stress-free cells in r²SCAN+rVV10 had errors of −31 to +145% (8 values) in HfO2 and its alloys and −11 to +27% (6 values) in ZrO2 and its alloys."], "members": [{"member": "n = 0 (Hf32O64)", "r²SCAN+rVV10": 14.3, "r²SCAN": 14.5, "PBEsol": 14.9, "LDA": 14.2}, {"member": "n = 1 (Hf30Al2O63)", "r²SCAN+rVV10": 15.2, "r²SCAN": 15.3, "PBEsol": 16.0, "LDA": 14.9}, {"member": "n = 2 (Hf28Al4O62)", "r²SCAN+rVV10": 14.4, "r²SCAN": 14.6, "PBEsol": 14.9, "LDA": 14.3}], "agreement": {"margin": 0.2, "all methods": {"on_each_member's_sign": {"agree": 3, "disagree": 0}, "on_each_pair's_order": {"agree": 2, "disagree": 0, "too_close_to_tell": 1}}, "r²SCAN against r²SCAN+rVV10": {"on_each_member's_sign": {"agree": 3, "disagree": 0}, "on_each_pair's_order": {"agree": 2, "disagree": 0, "too_close_to_tell": 1}, "mean_difference": 0.167, "mean_absolute_difference_as_percent_of_the_mean_size": 1.1, "mean_absolute_difference_in_changes_between_members_as_percent_of_their_mean_size": 11.1}, "PBEsol against r²SCAN+rVV10": {"on_each_member's_sign": {"agree": 3, "disagree": 0}, "on_each_pair's_order": {"agree": 2, "disagree": 0, "too_close_to_tell": 1}, "mean_difference": 0.633, "mean_absolute_difference_as_percent_of_the_mean_size": 4.3, "mean_absolute_difference_in_changes_between_members_as_percent_of_their_mean_size": 33.3}, "LDA against r²SCAN+rVV10": {"on_each_member's_sign": {"agree": 3, "disagree": 0}, "on_each_pair's_order": {"agree": 2, "disagree": 0, "too_close_to_tell": 1}, "mean_difference": -0.167, "mean_absolute_difference_as_percent_of_the_mean_size": 1.1, "mean_absolute_difference_in_changes_between_members_as_percent_of_their_mean_size": 22.2}}}]}